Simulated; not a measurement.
{"formula": "AgAl3As2Te2", "space_group": "P-4m2", "property": "point defect", "of": {"defect": "As vacancy"}, "method": {"name": "HSE06 supercell at one k-point, with the atoms held where r²SCAN+rVV10 left them after a search in PBEsol, and corrected for its size", "program": "VASP 6.6.1, with our DFT code for the band gap and the permittivities, and pydefect 0.10.1 for the correction", "known_error": "Seven anion vacancies' levels were 0.5 eV from measured ones on average."}, "notes": ["Charges from +3 to −1 were calculated, in a supercell of 64 atoms whose images lie 11.7 Å apart. There, at one mean-value k-point, away from Γ, VASP relaxed 13 defect structures with PBEsol, and then, with r²SCAN+rVV10, the best at each charge that the defect held. A relaxation stops, often at its first step in the second functional, once it is predicted to gain under 4 meV more in the first or 8 meV in the second, and that gain is counted. One that runs out of steps may have up to 50 meV left. The size correction (after Kumagai and Oba) uses a static permittivity of 9.8.", "Only the nearest neighbours are listed, so longer bonds may be left out.", "The remaining notes are on the crystal's structure and ground state.", "r²SCAN+rVV10 puts Cu's and Ag's filled d levels too high, so such a compound's gap is typically 0.6 to 1.1 eV too narrow, and can close."], "caution": "Some of these results are doubtful; see the notes after them.", "values": {"host_band_gap_eV": 1.53, "stable_charges": [1, -1], "further_charges_may_be_stable": true, "transition_levels": [{"charges": "+1/-1", "above_valence_band_eV": 0.39, "below_conduction_band_eV": 1.14}]}, "structure": {"cell": {"a": 4.123, "c": 12.369}, "sites": [["Ag", "1a", 0, 0, 0], ["Al", "1d", 0, 0, 0.5], ["Al", "2f", 0.5, 0.5, 0.2775], ["As", "2g", 0, 0.5, 0.3886], ["Te", "2g", 0, 0.5, 0.8522]], "relaxed_in": "r²SCAN+rVV10", "starting_structure": "a calculated one, made by putting other elements into a structure from the Materials Project or the Crystallography Open Database and relaxing it with the learned potential PET-OMat"}, "ground_state": {"method": "r²SCAN+rVV10", "program": "our DFT code", "energy_above_hull_meV_per_atom": 32, "magnetic_order": "none"}, "notes_on_the_results": {"notes": ["VASP then ran HSE06 on three of the defect's structures and on the perfect cell, with the atoms held. Those are the states that were stable in r²SCAN or might become so, and the hybrid hasn't tested any other charge. The valence-band top is the perfect cell's highest level, moved by r²SCAN's step from its k-point to the true top, and the gap of 1.5 eV is HSE06's by our DFT code. These values leave out spin–orbit coupling, which narrows the ground state's gap by 0.03 eV.", "As the Fermi level rises through the gap, the defect's charge goes from +1 to −1. (+1/−1) lies 0.39 eV above the valence-band top and 1.14 eV below the conduction-band bottom. It takes more than one electron at once (negative U), and there the charge 0 lies 0.30 eV higher by a hydrogen-like estimate.", "Counting from the valence-band top, the study from r²SCAN+rVV10's energies, in the same gap, has (+1/−1) at 0.43 eV.", "At a charge of +1, one Al atom nearby moves 1.5 Å away from the site, and then has 1 As at 2.46 Å, 2 Te at 2.60 Å and 2 Ag at 2.85 to 2.95 Å. At a charge of −1, its 4 nearest Al (at first 2.48 Å away) move about 0.35 Å inwards.", "The study in r²SCAN has these doubts, which the hybrid hasn't tested. With the Fermi level at the valence-band top, Te on As's site and a distant vacancy of Te together cost 1.7 eV less, so there this vacancy may turn into such a pair."]}, "run_times": {"this_property": ["Our DFT code, r²SCAN single point, 2 runs (8 atoms): 10 s (50 k-points) and 10 s (243 k-points) on 4 vCPUs.", "Our DFT code, r²SCAN single point with band energies, 2 runs (8 atoms, 50 k-points): 9 s (bands at 10 k-points) and 12 s (bands at 42 k-points) on 4 vCPUs (AMD EPYC).", "Our DFT code, HSE06 single point with band energies (8 atoms, 147 k-points, bands at 3 k-points): 1.8 min on 16 vCPUs (AMD EPYC).", "Our DFT code, r²SCAN single point with band energies (8 atoms, 147 k-points, bands at 4 k-points): 8 s on 4 vCPUs (AMD EPYC).", "Our DFT code, r²SCAN DFPT Γ-point phonons, permittivity and Born charges with their ground state (8 atoms, 128 k-points, 432-point k-mesh for the density and further k-points of its own for the field's response): 54 s on 16 vCPUs (AMD EPYC).", "pydefect, finite-size charge corrections, 17 runs: 2 to 3 s each on 4 vCPUs, summing to 39 s.", "Its runs, timed or not, include those on the perfect crystal, and the semilocal search for the defect's structures."]}}